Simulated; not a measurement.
{"material": "I4/mcm Ta₂B(101) on P6₃/mmc Ru(0001)", "family": "joints between two conductors", "design": {"substrate": "Ru", "film": "Ta2B", "fit": 1}, "method": "One abrupt interface between two stoichiometric slabs in vacuum, at 0 K, with the film strained to the substrate. Indices are on the axes of each space group's standard setting. Each crystal was relaxed beforehand in r²SCAN+rVV10 in VASP. The learned potential PET-MAD ranked its faces and endings, and with D3 chose the arrangement, and but for magnetic metals and some other magnets set the film's thinning and inner displacements and each slab's far face, which DFT holds as they are. r²SCAN+rVV10 in our DFT code (PAW, 480 eV, dipole correction) relaxed up to 6 Å on each side of the interface, and the same atoms of each slab alone, for up to three pairs of endings. The values are those of the pair with the highest work of separation less the cost of its two cuts, which is the potential's less what the bare slabs gain in DFT.", "check_against_measurements": {"summary": "The works were compared with published values for 30 pairs. The 6 pairs of solid elements, whose values rest on estimated surface energies, were 0.27 J/m² off (root mean square), but the 24 of a metal on a carbide, nitride or boride, mostly measured as liquid drops and then raised by 28% (the median by which the solid metals' calculated surface energies exceed their liquids' measured surface tensions), were 1.3 J/m² too high on average, and their differences hardly beat predicting none (1.15 against 1.26 J/m²). The work functions of 41 faces, nearly all of elements, were 0.31 eV off, and 0.11 eV too low on average. Works between other compounds, and the distance, are unchecked. About a fifth of the library was added after this comparison: most of its magnets, ordered alloys and semimetals, every crystal of over 24 atoms, and those with Pr, Nd or a noble gas.", "properties": {"work of separation": {"bar": "missed, with an error in a change of 1.18 J/m², against a bar of 0.45 and 1.44 for predicting no change", "least_change_taken_as_resolved": "1.45 J/m²"}, "contact potential": {"bar": "missed, with an error in a change of 0.41 eV, against a bar of 0.30 and 0.82 for predicting no change", "least_change_taken_as_resolved": "0.45 eV"}}}, "warnings": ["Nothing tests how far the two crystals would react in time, or whether this interface could be grown. Other faces, endings or oxygen contents can give very different values."], "substrate": {"formula": "Ru", "space_group": "P6_3/mmc", "lattice_lengths_A": [2.699, 2.699, 4.267], "face": "(0001)", "cells_in_the_ending": 1, "outer_planes_before_relaxing": "Ru, Ru at 2.1 Å", "bare_work_function_eV": 5.15}, "film": {"formula": "Ta2B", "space_group": "I4/mcm", "lattice_lengths_A": [5.768, 5.768, 4.861], "face": "(101)", "cells_in_the_ending": 1, "outer_planes_before_relaxing": "Ta, B at 0.3 Å, Ta at 0.6 Å, Ta at 1.9 Å", "on_the_relaxed_bare_face": "each element's outermost atom lies at a depth of 0.0 Å for Ta and 0.2 Å for B", "note": "The lattice lengths are the unstrained crystal's, and the bare levels the strained film's.", "bare_work_function_eV": 3.89}, "fit": "2 cells of Ta₂B(101) on 7 of Ru(0001), with [1-1-1] along [1-100], in 44.2 Å² and 84 atoms; the film is strained by +3.2% and −1.6% in the plane and −0.2% along its normal", "values": {"work_of_separation_J_per_m2": 5.31, "shortest_distance_across_A": 2.23, "contact_potential_eV": -1.26}, "standard_errors": {}, "definitions": {"work_of_separation_J_per_m2": "The energy to part the interface into two relaxed slabs, with the film still strained.", "shortest_distance_across_A": "The shortest distance between an atom of the substrate and one of the film.", "contact_potential_eV": "The film's work function less the substrate's, on the bare faces that join."}, "search": ["the learned potential PET-MAD, with D3's dispersion, relaxed 32 placings, and has a work of separation of 5.49 J/m² for this one", "Ru ends, before relaxing and in one cell of its face, in Ru, Ru at 2.1 Å", "Ta₂B ends, before relaxing and in one cell of its face, in Ta, B at 0.3 Å, Ta at 0.6 Å, Ta at 1.9 Å"], "other_endings": [], "bonding": "shortest distance across 2.23 Å (B–Ru, the film's atom first); contacts within 1.17 times their covalent radii and 0.7 Å of both atoms' shortest: B–Ru 11.3 per nm² at 2.23–2.44 Å, Ta–Ru 31.7 per nm² at 2.39–3.08 Å", "structure": {"cell_A": [[0.0, 4.675, 0.0], [-9.447, -2.338, 0.0], [0.0, 0.0, 38.4]], "symbols": "Ru Ru Ru Ru Ru Ru Ru Ru Ru Ru Ru Ru Ru Ru Ru Ru Ru Ru Ru Ru Ru Ru Ru Ru Ru Ru Ru Ru Ru Ru Ru Ru Ru Ru Ru Ru Ru Ru Ru Ru Ru Ru Ta B Ta Ta B Ta Ta B Ta Ta B Ta Ta B Ta Ta B Ta Ta B Ta Ta B Ta Ta B Ta Ta B Ta Ta B Ta Ta B Ta Ta B Ta Ta B Ta", "substrate_atoms": 42, "positions_from_the_learned_potential_A": [[-8.1, 1.56, 7.18], [-6.75, 0.78, 9.23], [-8.1, 1.56, 11.38], [-6.72, 0.78, 13.5], [-8.1, 1.45, 15.57], [-6.8, 0.71, 17.85], [-5.4, 1.56, 7.18], [-4.05, 0.78, 9.23], [-5.4, 1.56, 11.38], [-4.06, 0.78, 13.53], [-5.43, 1.58, 15.72], [-4.11, 0.7, 17.78], [-6.75, -0.78, 7.18], [-5.4, 3.12, 9.23], [-6.75, -0.78, 11.38], [-5.38, 3.1, 13.5], [-6.65, -0.75, 15.6], [-5.23, 3.05, 18.39], [-2.7, 1.56, 7.18], [-1.35, 0.78, 9.23], [-2.7, 1.56, 11.38], [-1.37, 0.78, 13.49], [-2.71, 1.57, 15.66], [-1.26, 0.79, 17.73], [-4.05, -0.78, 7.18], [-2.7, 3.12, 9.23], [-4.05, -0.78, 11.38], [-2.7, 3.12, 13.52], [-4.08, -0.79, 15.65], [-2.63, 3.23, 17.7], [-9.45, -0.78, 7.18], [-8.1, -1.56, 9.23], [-0.0, 1.56, 11.38], [-8.09, -1.56, 13.51], [-0.07, 1.61, 15.55], [-8.11, -1.61, 17.41], [-1.35, 3.89, 7.18], [-9.45, 0.78, 9.23], [-1.35, 3.89, 11.38], [-0.01, 3.13, 13.47], [-1.3, 3.9, 15.62], [-9.4, 0.75, 17.95], [-4.5, -0.89, 31.22], [-7.01, -0.75, 30.77], [-6.4, 1.49, 30.73], [-8.6, -2.07, 29.49], [-7.8, 0.21, 29.32], [-5.64, -0.82, 28.83], [-6.48, 1.55, 27.66], [-4.32, 0.52, 27.11], [-8.29, -0.71, 27.04], [-5.83, -0.81, 25.74], [-5.08, 1.48, 25.65], [-7.65, 1.61, 25.12], [-8.45, -0.69, 23.94], [-6.29, 2.95, 23.42], [-5.52, 0.57, 23.33], [-7.8, 1.63, 22.02], [-7.01, -0.75, 22.0], [-4.91, 2.88, 21.42], [-5.66, 0.63, 20.17], [-8.2, 0.79, 19.81], [-7.5, -1.55, 19.73], [-9.23, 0.28, 31.22], [-2.29, 2.76, 30.77], [-1.68, 0.32, 30.73], [-3.88, 1.43, 29.49], [-3.07, 3.71, 29.32], [-0.92, 2.69, 28.83], [-1.76, 0.38, 27.66], [-9.05, 1.69, 27.11], [-3.56, 2.79, 27.04], [-1.11, 2.7, 25.74], [-0.35, 0.31, 25.65], [-2.92, 0.44, 25.12], [-3.72, 2.81, 23.95], [-1.57, 1.77, 23.41], [-0.81, 4.07, 23.33], [-3.07, 0.43, 22.0], [-2.32, 2.73, 21.99], [-0.22, 1.71, 21.4], [-1.03, 4.06, 20.14], [-3.6, -0.52, 19.65], [-2.79, 1.82, 19.71]], "relaxed_positions_A": [[-8.1, 1.56, 7.18], [-6.75, 0.78, 9.23], [-8.1, 1.56, 11.38], [-6.73, 0.77, 13.52], [-8.1, 1.47, 15.57], [-6.81, 0.73, 17.86], [-5.4, 1.56, 7.18], [-4.05, 0.78, 9.23], [-5.4, 1.56, 11.38], [-4.06, 0.77, 13.53], [-5.43, 1.57, 15.73], [-4.13, 0.67, 17.79], [-6.75, -0.78, 7.18], [-5.4, 3.12, 9.23], [-6.75, -0.78, 11.38], [-5.38, 3.09, 13.53], [-6.67, -0.74, 15.61], [-5.17, 3.01, 18.42], [-2.7, 1.56, 7.18], [-1.35, 0.78, 9.23], [-2.7, 1.56, 11.38], [-1.37, 0.77, 13.51], [-2.71, 1.57, 15.67], [-1.24, 0.77, 17.73], [-4.05, -0.78, 7.18], [-2.7, 3.12, 9.23], [-4.05, -0.78, 11.38], [-2.71, 3.11, 13.52], [-4.07, -0.81, 15.66], [-2.62, 3.25, 17.73], [-9.45, -0.78, 7.18], [-8.1, -1.56, 9.23], [-0.0, 1.56, 11.38], [-8.09, -1.57, 13.52], [-0.07, 1.6, 15.55], [-8.11, -1.6, 17.45], [-1.35, 3.89, 7.18], [-9.45, 0.78, 9.23], [-1.35, 3.89, 11.38], [-0.01, 3.12, 13.49], [-1.31, 3.89, 15.63], [-9.41, 0.72, 18.03], [-4.53, -0.86, 31.25], [-7.04, -0.72, 30.79], [-6.43, 1.52, 30.75], [-8.62, -2.05, 29.51], [-7.82, 0.23, 29.35], [-5.67, -0.79, 28.85], [-6.51, 1.57, 27.68], [-4.35, 0.55, 27.13], [-8.31, -0.69, 27.06], [-5.86, -0.78, 25.76], [-5.1, 1.51, 25.68], [-7.67, 1.63, 25.15], [-8.43, -0.67, 23.96], [-6.27, 2.95, 23.47], [-5.53, 0.57, 23.36], [-7.8, 1.65, 22.09], [-7.03, -0.72, 22.0], [-4.93, 2.88, 21.46], [-5.68, 0.6, 20.2], [-8.18, 0.75, 19.88], [-7.48, -1.62, 19.75], [-9.25, 0.31, 31.25], [-2.32, 2.78, 30.79], [-1.7, 0.35, 30.75], [-3.9, 1.46, 29.51], [-3.1, 3.74, 29.35], [-0.94, 2.71, 28.85], [-1.79, 0.4, 27.68], [-9.07, 1.71, 27.13], [-3.59, 2.82, 27.06], [-1.13, 2.72, 25.76], [-0.38, 0.34, 25.68], [-2.95, 0.47, 25.15], [-3.7, 2.82, 23.96], [-1.56, 1.77, 23.46], [-0.83, 4.07, 23.35], [-3.08, 0.44, 22.05], [-2.33, 2.75, 21.99], [-0.21, 1.72, 21.45], [-1.01, 4.05, 20.19], [-3.59, -0.53, 19.7], [-2.78, 1.8, 19.71]], "largest_force_eV_per_A": 0.05}, "run_times": ["structure search with the learned potential PET-MAD and D3 (84 atoms): 181 s on 16 vCPUs (AMD EPYC).", "r²SCAN+rVV10 relaxation of a slab in our DFT code, 3 runs (42 to 84 atoms): 62 to 293 s each on 16 vCPUs (AMD EPYC, Intel Xeon).", "r²SCAN+rVV10 single point of a slab in our DFT code, 3 runs (42 to 84 atoms): 41 to 186 s each on 16 vCPUs (AMD EPYC)."]}